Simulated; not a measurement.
{"material": "amorphous Si₅₇Al₃₈B₅ oxide", "nominal_atomic_percent": {"Al": 13.64, "B": 1.8, "O": 64.09, "Si": 20.47}, "how_its_cells_were_made": "The learned potential PET-MAD-S 1.6 cooled 6 melts of about 103 atoms (starting temperature 4000 to 4500 K) at 110 to 120 K/ps, with its pressure corrected to DFT's, to 45% of their starting temperature, and then to 300 K in a few ps. VASP, in r²SCAN+rVV10 without spin, then relaxed each glass's atoms and volume at 0 K. Springs kept the hot anions from pairing. So fast a quench leaves more disorder than a real glass has, and the composition may really crystallise or unmix.", "cells": 6, "density": {"method": "The volume that VASP's r²SCAN+rVV10 gave after the learned potential's quench.", "known_error": "It was 4% from the measured density (root mean square) in 45 oxide glasses and dense films.", "g_per_cm3": 2.38}, "thermal_conductivity": {"method": "Calculated by the harmonic theory of Allen and Feldman, in r²SCAN+rVV10 without spin, by our plane-wave PAW DFT code. That relaxed each cell's atoms again at its volume, to 0.003 eV/Å, and found its force constants by perturbation theory, at 500 eV and Γ. They were interpolated to 4×4×4 wavevectors, with the long-ranged forces of the Born charges. A mode's diffusivity sums its couplings to the others by the heat flux, and we gave that sum's delta function a Gaussian's standard deviation of 1.4 to 1.5 meV, which is four spacings of the lower half of the modes. The modes have Bose–Einstein statistics, and the structure is frozen at every temperature. Anharmonicity, the long free paths of sound waves, any electrons' heat and a film's interfaces are left out.", "known_error": "It usually reads low, and it failed its check on films. For about 55 bulk oxide glasses at room temperature, it gave a median 0.8 of the measured value, and 0.65 to 1.1 for eight in ten. About a quarter of those were measured as diffusivities, which we multiplied by our own heat capacities. For 19 oxide and nitride films the median was 0.8 too, but that range was 0.5 to 1.6, and it predicted the changes between one laboratory's films no better than assuming none. In–Zn and In–Ga–Zn oxides read 0.45 to 0.75, and no oxide of Hf or Zr could be checked. Other temperatures are nearly unchecked, and the cold values can be much lower still, as Si₃N₄'s was at 100 K.", "numerical_tests": "In tests on three to fourteen oxide cells each, other k-points, a higher cutoff or HSE06 moved the value at 300 K by under 2%. Twice the atoms moved Al₂O₃'s by 2%, and SiO₂'s by −1 ± 8%. VASP's force constants, with our own sum, agreed within 3% in two cells.", "at_300_k_w_per_m_k": 0.933, "its_standard_error_over_the_cells": 0.02, "by_cell_at_300_k_w_per_m_k": {"1": 0.945, "2": 0.89, "3": 0.884, "4": 0.98, "5": 0.91, "6": 0.988}, "thermal_diffusivity_at_300_k_mm2_per_s": 0.515, "by_temperature_w_per_m_k": {"100 K": 0.45, "150 K": 0.635, "200 K": 0.766, "250 K": 0.862, "300 K": 0.933, "400 K": 1.03, "500 K": 1.09, "600 K": 1.13}}, "minimum_thermal_conductivity": {"method": "Cahill and Pohl's formula, for comparison, with the speeds of sound from Voigt's averages of VASP's r²SCAN+rVV10 elastic constants. For those a learned potential proposed how the ions follow a strain.", "known_error": "For about 75 oxides and nitrides, the value at 300 K was a median 1.0 times the measured one, and 0.7 to 1.6 for eight in ten. Such cells' Young's moduli average about a fifth under the measured ones, so the speeds are probably a tenth low.", "longitudinal_and_transverse_speeds_km_per_s": [6.11, 3.53], "at_300_k_w_per_m_k": 1.1, "at_high_temperature_w_per_m_k": 1.3}, "thermodynamics": {"method": "Our harmonic sums over the same r²SCAN+rVV10 modes of our DFT code, at constant volume.", "known_error": "They weren't checked against measurements. They leave out anharmonicity, expansion, the glass transition and the configurational entropy.", "heat_capacity_j_per_g_k": {"100 K": 0.268, "150 K": 0.425, "200 K": 0.558, "250 K": 0.67, "300 K": 0.762, "400 K": 0.901, "500 K": 0.995, "600 K": 1.06}, "vibrational_entropy_at_300_k_j_per_k_and_mole_of_atoms": 14.3, "zero_point_energy_mev_per_atom": 101.0}, "vibrations": {"method": "Our sums over the same harmonic r²SCAN+rVV10 modes and Allen–Feldman diffusivities of our DFT code, with the cells pooled. A participation ratio is 1 where all atoms share a mode's energy equally.", "known_error": "They weren't checked against measurements. In four cells of various glasses, VASP's wavenumbers agreed within about 5 cm⁻¹ (root mean square). So small a cell describes the lowest band poorly, and overstates a localised mode's participation ratio.", "columns": ["per cent of the modes", "their mean diffusivity in mm²/s", "per cent of the conductivity at 300 K", "their mean participation ratio at Γ", "per cent of the infrared intensity at Γ, by the Born charges of every cell"], "by_wavenumber_per_cm": {"0 to 100": [5.8, 0.899, 16.4, 0.44, 0.1], "100 to 200": [11.6, 0.759, 26.9, 0.49, 0.8], "200 to 300": [12.8, 0.587, 21.3, 0.47, 2.0], "300 to 400": [13.3, 0.448, 15.1, 0.47, 5.5], "400 to 500": [10.9, 0.336, 8.2, 0.44, 9.2], "500 to 600": [6.8, 0.324, 4.1, 0.37, 4.9], "600 to 700": [6.8, 0.314, 3.2, 0.3, 6.5], "700 to 800": [7.8, 0.274, 2.6, 0.3, 9.6], "800 to 900": [5.1, 0.147, 0.7, 0.18, 7.8], "900 to 1000": [3.2, 0.05, 0.1, 0.06, 6.4], "1000 to 1100": [7.0, 0.159, 0.6, 0.15, 25.5], "1100 to 1200": [6.2, 0.251, 0.6, 0.18, 14.8], "1200 to 1300": [1.7, 0.194, 0.1, 0.07, 2.8], "1300 to 1400": [0.3, 0.06, 0.0, 0.03, 1.3], "1400 to 1500": [0.4, 0.062, 0.0, 0.02, 1.9], "1500 to 1600": [0.2, 0.038, 0.0, 0.02, 1.0]}}, "dielectric_response": {"method": "Perturbation theory in r²SCAN+rVV10 by our DFT code, on a shifted 2×2×2 mesh, with the ions' part from the harmonic modes at Γ. One soft mode can dominate that part in a cell, so these are medians over every cell.", "known_error": "These weren't themselves checked against measurements. In 356 oxide cells both constants were a median 2% above those of a method in VASP, whose static constant erred by about 25% against measured oxides. That one was 1.6 to 1.8 times too high for five of nine films with much La or Zr, and only 0.4 to 0.6 of the four highest measured constants, those of Nb₂O₅, SrTa₂O₆, LaLuO₃ and a bismuth borate.", "electronic_dielectric_constant": 2.3, "static_dielectric_constant": 4.79, "mean_born_charges_e": {"Al": 2.66, "B": 2.18, "O": -1.64, "Si": 3.17}}, "run_times": ["r²SCAN+rVV10 relaxation, perturbation theory with a field and Allen–Feldman sums in our DFT code, 6 runs (103 atoms): 310 to 425 s each on 16 vCPUs (AMD EPYC)."]}